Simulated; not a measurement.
{"formula": "SnPO3F", "space_group": "P2_1/c", "property": "point defect", "of": {"defect": "interstitial Sn"}, "method": {"name": "r²SCAN+rVV10 supercell at one k-point, searched from several starting structures in PBEsol, relaxed in VASP, given its energies by single points in our DFT code, corrected for its size, and set against HSE06's band edges", "program": "VASP 6.6.1 for the supercells' structures, with our DFT code for their energies, our DFT code for the band edges and the permittivity, and pydefect 0.10.1 for the correction", "known_error": "This sort of defect wasn't checked systematically, but donors' levels deeper than 0.1 eV were 0.4 eV from measured ones on average, and anion vacancies' 0.6 eV; formation energies were 0.5 eV off for Schottky and Frenkel pairs, nearly all in halides, and a like calculation of neutral oxygen vacancies was 0.8 eV off. All those tests but the oxygen vacancies' had VASP's energies for the supercells, and not our DFT code's. The cells weren't relaxed again in our DFT code, which would usually change the energies only slightly. A capture's relaxation and emission peak are more sensitive to that."}, "notes": ["Charges from +4 to −2 were calculated, in a supercell of 96 atoms whose images lie 10.3 Å apart. There, at one mean-value k-point, away from Γ, VASP relaxed 31 defect structures with PBEsol, and then, with r²SCAN+rVV10, the best at each charge that the defect held. A relaxation stops, often at its first step in the second functional, once it is predicted to gain under 4 meV more in the first or 8 meV in the second, and that gain is counted. One that runs out of steps may have up to 50 meV left. The size correction (after Kumagai and Oba) uses a static permittivity of 7.8 to 8.9 by axis.", "The remaining notes are on the crystal's structure and ground state.", "The gap in r²SCAN+rVV10 is typically 20 to 30% too narrow, by our tests."], "caution": "Some of these results are doubtful; see the notes after them.", "values": {"host_band_gap_eV": 4.45, "stable_charges": [4, 2, 0, -1, -2], "transition_levels": [{"charges": "+4/+2", "above_valence_band_eV": null, "below_conduction_band_eV": null}, {"charges": "+2/0", "above_valence_band_eV": 2.19, "below_conduction_band_eV": 2.27}, {"charges": "0/-1", "above_valence_band_eV": 2.99, "below_conduction_band_eV": 1.46}, {"charges": "-1/-2", "above_valence_band_eV": 3.58, "below_conduction_band_eV": 0.87}], "formation_energy_with_fermi_level_at_valence_band_top_eV": {"+4": null, "+3": -1.88, "+2": -1.7, "+1": 1.16, "0": 2.67, "-1": 5.66, "-2": 9.24}, "formation_energy_with_fermi_level_in_mid_gap_eV": 2.67, "growth_for_these_energies": {"favours_the_defect": "most", "chemical_potentials_from_elements_at_0_K_eV": {"Sn": 0.0}, "in_equilibrium_with": ["elemental Sn"]}, "opposite_growth": {"chemical_potentials_from_elements_at_0_K_eV": {"Sn": -0.49}, "in_equilibrium_with": ["solid SnP₂O₆F₂ from OQMD"], "adds_to_formation_energy_eV": 0.49}, "unpaired_electrons": {"+4": 0, "+2": 0, "0": 0, "-1": 1, "-2": 0}, "capture_of_a_carrier": {"charge_before": -1, "captures": "hole", "zero_phonon_line_eV": 2.99, "relaxation_energy_eV": 0.76, "mean_phonon_energy_meV": 56, "huang_rhys_factor": null, "classical_barrier_to_nonradiative_capture_eV": 1.65, "emission_peak_if_radiative_eV": 2.23, "emission_width_at_300_K_eV": 0.54}}, "structure": {"cell": {"a": 4.623, "b": 12.443, "c": 6.099, "beta": 98.1}, "sites": [["Sn", "4e", 0.0289, 0.1249, 0.2655], ["P", "4e", 0.4029, 0.6483, 0.8419], ["O", "4e", 0.2132, 0.7302, 0.7071], ["O", "4e", 0.2401, 0.5752, 0.9829], ["O", "4e", 0.3138, 0.1948, 0.5387], ["F", "4e", 0.4998, 0.5718, 0.6614]], "relaxed_in": "r²SCAN+rVV10", "starting_structure": "a calculated one from the Materials Project"}, "ground_state": {"method": "r²SCAN+rVV10", "program": "our DFT code", "energy_above_hull_meV_per_atom": 0, "magnetic_order": "none"}, "notes_on_the_results": {"notes": ["Aligned by the mean electrostatic potential, HSE06's valence-band top lies 0.41 eV below r²SCAN+rVV10's, and its conduction-band bottom 0.37 eV above r²SCAN+rVV10's, whose gap is 3.67 eV with the supercell's settings. These values leave out spin–orbit coupling, which narrows the ground state's gap by 0.02 eV. Unless it is said below, a deep level stays put while those edges move, so its depth changes by that edge's shift.", "The formation energies and levels are from single points in our DFT code with r²SCAN+rVV10, at the same k-point, on the structures that VASP relaxed: the perfect cell's and the defect's at charges of +4, +3, +2, +1, 0, −1 and −2. The elements' energies are our DFT code's too, as the chemical potentials are. The structures, the spins, the orbitals that decide which states count and the relaxation that follows a capture are VASP's. So are r²SCAN's own gap and band edges above, and the energy by which the perfect crystal traps a carrier, which therefore compares only roughly with the energies here.", "The level (+2/0) takes more than one electron at once (negative U), and there the charge +1 lies 0.67 eV higher.", "At a charge of +2, it has 3 O at 2.16 to 2.25 Å and 1 F at 2.51 Å, and one Sn atom has moved 1.0 Å away from it. At a charge of +4, it has 3 O at 2.14 to 2.31 Å, and one F atom has moved 2.3 Å away from it. At a charge of 0, it has 1 F at 2.10 Å and 1 P at 2.53 Å, and one F atom has moved 1.8 Å off its site. At a charge of −1, with one unpaired electron and 68% of the atoms' spin on two Sn, it has 2 F at 2.15 to 2.60 Å, 1 P at 2.51 Å and 1 O at 2.59 Å, and one F atom has moved 1.8 Å away from it. At a charge of −2, it has 2 F at 2.20 to 2.56 Å, 1 P at 2.53 Å and 1 O at 2.59 Å, and one F atom has moved 1.8 Å off its site.", "At a charge of −1 the defect can capture a hole from the valence-band top, which frees 2.99 eV. The atoms then move, by 11.2 amu^½ Å in mass-weighted distance, and give 0.76 eV to phonons, so the emission peaks at 2.23 eV. Of that relaxation, 0.32 eV is the correction for the cell's size, mostly for the ions' polarisation beyond it. The motion and its forces are only those within the cell. By the forces that set off that motion, the phonons' mean energy is 56 meV, and so the Huang–Rhys factor is 14. That makes the band 0.48 eV wide at half its height in the cold, and 0.54 eV at 300 K. The two states' parabolas cross 1.6 eV up, which is the classical barrier to capture without light. Any error in HSE06's gap passes into these energies. Stiff modes rule the phonons' mean energy, and far softer ones the atoms' motion, so that Huang–Rhys factor can't be trusted. The hole is taken from its band's edge, though by this method it first traps itself in this crystal, by 0.72 eV, which would lower the zero-phonon line by as much. In our tests in GaN, this method's emission peaks were 0.15 to 0.9 eV too low.", "At charges of −1 and −2, besides the usual starting structures, two of the structures began with this Sn in the void that it takes at a charge of 0, and one in another void that was used for the positive charges. No such starting structure gave a lower state that holds its charge.", "F₂ and O₂ are taken as no richer than at 1000 K and 1 bar, and all else is at 0 K. With the Fermi level near enough to the valence-band top its energy may be below zero, and if so it would form until it had pushed the Fermi level back.", "The size correction reaches 3.2 eV, so the energy at a charge of +4 and +3 is less sure. By this method, the last hole at a charge of +4 is bound hardly more deeply, if at all, than one that traps itself in the perfect crystal, which gains 0.72 eV with its self-interaction avoided. So it may belong or pass to the host, and that charge may not be stable. Each charge's spin was chosen at a k-point that splits degenerate levels, and in PBEsol unless another came close there, so a higher one may be the true one. Only its likeliest places were calculated, so a lower one may have been missed. At a charge of +4 it has pushed one F so far that it may have taken that atom's site, and left that atom as the interstitial. The two may then cost less apart. Only the nearest neighbours are listed, so longer bonds may be left out. HSE06 often makes so wide a gap too narrow, by a few tenths of an eV or, in the widest, by over 2 eV, so levels may lie further from one edge or both than is given, and one just inside the true gap may be missed. The edges' error also passes into the formation energies of charged states, and of those with a shallow or localised carrier.", "At one or more charges, the potentials at the distant atoms, on which the correction for the supercell's size is aligned, disagree among themselves. So that correction is unusually uncertain there, and the values that it's likeliest to spoil aren't given."]}, "run_times": {"this_property": ["Our DFT code, r²SCAN single point (24 atoms, 24 k-points): 14 s on 4 vCPUs (AMD EPYC).", "Our DFT code, r²SCAN single point (24 atoms, 112 k-points): 11 s on 16 vCPUs (AMD EPYC).", "Our DFT code, r²SCAN single point with band energies, 3 runs (24 atoms): from 7 s (24 k-points, bands at 24 k-points) to 13 s (56 k-points, bands at 4 k-points) on 16 vCPUs (AMD EPYC), summing to 33 s.", "Our DFT code, HSE06 single point with band energies (24 atoms, 18 k-points, bands at 1 k-point): 2.1 min on 16 vCPUs (AMD EPYC).", "Our DFT code, r²SCAN DFPT Γ-point phonons, permittivity and Born charges with their ground state (24 atoms, 24 k-points, further k-points of its own for the field's response): 65 s on 16 vCPUs (AMD EPYC).", "pydefect, finite-size charge corrections, 32 runs: 2 to 4 s each on 4 vCPUs, summing to 95 s.", "Our DFT code, r²SCAN+rVV10 single point, 8 runs (1 k-point): from 26 s (96 atoms) to 66 s (97 atoms, spin-polarised, charged cell) on 4 vCPUs (Intel Xeon), summing to 6.2 min.", "Our DFT code, r²SCAN+rVV10 single point with band energies (24 atoms, 56 k-points, bands at 4 k-points): 18 s on 4 vCPUs (Intel Xeon).", "Its runs, timed or not, include those on the perfect crystal, and any on an element, but not those behind its hull of competing phases."]}}